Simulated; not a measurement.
{"formula": "TlIn(CO3)2", "space_group": "C2/c", "property": "spin–orbit splittings at the band edges", "method": {"name": "r²SCAN with spin–orbit coupling", "program": "dft", "known_error": "In our tests on 11 semiconductors with no atom heavier than tellurium, r²SCAN's split-off energies were typically 5% under the measured ones (in Carrier and Wei, arXiv:cond-mat/0403409), while its gaps are usually too narrow, and its spin splittings have had only one test against measurement (Sakano et al., arXiv:1205.3005)."}, "notes": ["The bands, and so the gap, were made self-consistent with spin–orbit coupling, with no atom moved.", "The crystal has an inversion, which with time reversal keeps every level twofold, so no band's spins are split.", "Coordinates of k are in the reciprocal axes of the conventional cell.", "The remaining notes are on the crystal's structure and ground state.", "The gap in r²SCAN is typically 20 to 30% too narrow, by our tests."], "values": {"r²SCAN_gap_without_the_coupling_eV": 4.59, "r²SCAN_gap_with_the_coupling_eV": 4.58, "valence_top_at": "near k = (0.11, 0.22, −0.19)", "conduction_bottom_at": "near k = (0.14, 0, −0.26)", "valence_spin_splitting_meV": 0, "valence_spin_splitting_coefficient_α_eV_Å": 0, "conduction_spin_splitting_meV": 0, "conduction_spin_splitting_coefficient_α_eV_Å": 0}, "structure": {"cell": {"a": 8.635, "b": 9.589, "c": 6.856, "beta": 109.82}, "sites": [["Tl", "4e", 0, 0.1001, 0.25], ["In", "4e", 0, 0.6531, 0.25], ["C", "8f", 0.211, 0.3873, 0.2211], ["O", "8f", 0.0887, 0.332, 0.079], ["O", "8f", 0.1525, 0.1777, 0.6985], ["O", "8f", 0.1998, 0.491, 0.7945]], "relaxed_in": "r²SCAN", "starting_structure": "a guess, made by putting other elements into another crystal's structure, and relaxing or resizing it with learned potentials"}, "ground_state": {"method": "r²SCAN", "program": "dft", "energy_above_hull_meV_per_atom": 0, "magnetic_order": "none"}, "notes_on_the_results": {"notes": ["Without the coupling, neither edge is a threefold level that lies clear of the other bands, so no split-off energy is given."]}, "run_times": {"this_property": ["r²SCAN+SOC single point with band energies (20 atoms, 45 k-points, with a search for the band edges over many further k-points): 26 s on 16 vCPUs (Intel Xeon)."]}}